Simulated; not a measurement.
{"formula": "ZrIrSn", "space_group": "F-43m", "property": "Mössbauer parameters", "of": {"nucleus": "193Ir"}, "method": {"name": "r²SCAN", "program": "dft", "known_error": "In our tests its isomer shifts missed 7 measured ones by 0.12 mm/s on average, of a range of 2.5, but none was in an alloy."}, "notes": ["The parameters are for atoms at rest. They are calculated with harder PAW data than usual. Velocities are for the γ ray of 73 keV.", "The isomer shift is against Ir metal, from the density at the nucleus by a straight line that is fitted to the measured shifts of 7 sites. So few sites make the known error itself unsure, and five of them are complex ions, which we calculated in salts of our own choice.", "The values leave out spin–orbit coupling."], "structure": {"cell": {"a": 6.363}, "sites": [["Zr", "4a", 0, 0, 0], ["Ir", "4c", 0.25, 0.25, 0.25], ["Sn", "4b", 0.5, 0.5, 0.5]], "relaxed_in": "r²SCAN", "starting_structure": "a calculated one from the Open Quantum Materials Database"}, "values": {"sites": {"Ir": {"isomer_shift_mm_per_s": 1.02, "quadrupole_splitting_mm_per_s": 0}}}, "ground_state": {"method": "r²SCAN", "program": "dft", "energy_above_hull_meV_per_atom": 14, "magnetic_order": "none"}, "notes_on_the_results": {"notes": ["By Löwdin's projections, Ir's d orbitals hold 8.11 electrons. These counts move charge from anions to cations, so they compare only between sites with like neighbours, and to about 0.03 electron.", "The remaining notes are on the crystal's structure and ground state.", "The crystal lies 14 meV per atom above another structure of this formula, one from the Materials Project in space group P-62c."]}, "run_times": {"this_property": ["r²SCAN single point with electric field gradients, 2 runs (3 atoms, 800 eV cutoff): 44 s (18×18×18 k-mesh) and 1.8 min (25×25×25 k-mesh) on 4 vCPUs (Intel Xeon).", "r²SCAN single point (3 atoms, 15×15×15 k-mesh): 22 s on 4 vCPUs (Intel Xeon).", "Together these used 11 vCPU-minutes."]}}